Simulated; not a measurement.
{"material": "amorphous SiO₂/largely crystalline HfO₂ with an oxide layer of 75% Lu and 25% Zr", "family": "dipole layers between amorphous silica and largely crystalline hafnia", "design": {"dopant": "Lu", "codopant": "Zr", "share": 25}, "added_cations_1e14_per_cm2": {"Lu": 5.44, "Zr": 1.81}, "method": "Learned potentials made this structure. NEP89 quenched the two films, and PET-MAD relaxed them, and then, with every mass set to 25 u, melted the middle of the stack at 5000 K, held it at 3200 K for 4.5 ps, cooled it to 1400 K in 9 ps and then to 100 K, and relaxed it. r²SCAN at 500 eV (PAW, Γ point, dipole correction) then relaxed it for up to 12 steps, towards 0.12 eV/Å. Atoms tagged 0 stayed where the potentials put them, and those tagged 2 moved as one body. The undoped stacks' and crystalline oxides' values were calculated beforehand in the DFT code, with the same PAW files. A threshold shift is the vacuum step of a blank, which is the same stack with a layer of HfO₂, less this stack's.", "check_against_measurements": "This method missed its check: for six elements, differences between mean shifts were 0.32 V off, where 0.25 was allowed and predicting no change gives 0.44. That supports a large change's direction, and not its size. The other quantities are unchecked. No measured shift was compared for Lu. No measured shift was compared for Zr.", "limits": "There is no silicon channel, gate metal or fixed charge, and the layer was put at the interface by hand. The potentials have no explicit long-range electrostatics. PET-MAD's energies favour large dipoles more than r²SCAN's do, so it probably exaggerates differences between layers. The slab's free faces can set its gap. The melt's height is fixed by an assumed volume for each oxide, which the added thickness mostly repeats.", "note": "This is one small glass. Its step scatters from glass to glass by 0.6 to 1.2 V, depending on the layer, so only the mean of many is a prediction. A state's shares are as the DFT code divides it among the atoms, and another division would give other shares.", "zero_of_the_shifts": "The blank only adds HfO₂ to HfO₂, which should shift nothing, yet its vacuum step lies 0.26 ± 0.05 V from that of the stack with no layer, for an unknown cause. So the zero of these shifts is unsure by about that much, and those from the blank were mostly more negative than the measured ones. This layer's mean shift is negative from the blank and positive from the stack with no layer, so the calculation doesn't show which way it moves a threshold.", "threshold_shift_of_all_cells_V": {"mean": -0.255, "standard_error": 0.071, "cells": 127, "mean_from_the_stack_with_no_layer": 0.009}, "r2SCAN": {"vacuum_step_hafnia_less_silica_eV": -1.603, "slab_gap_eV": 4.386, "highest_filled_state_shares": {"Si": 0.0, "O": 0.94, "Hf": 0.04, "Lu": 0.02, "Zr": 0.0}, "lowest_empty_state_shares": {"Si": 0.0, "O": 0.45, "Hf": 0.5, "Lu": 0.02, "Zr": 0.02}, "threshold_shift_V": -0.49, "largest_force_left_eV_per_angstrom": 0.051, "dopants": {"Lu": {"effective_coordination_number": 5.28, "oxygen_bond_angstrom": 2.204, "share_of_its_oxygens_on_Si": 0.41, "share_of_its_oxygens_on_Hf": 0.63}, "Zr": {"effective_coordination_number": 4.49, "oxygen_bond_angstrom": 2.027, "share_of_its_oxygens_on_Si": 0.67, "share_of_its_oxygens_on_Hf": 0.33}}, "Si_O_Si_bridges": 40, "oxygens_on_one_Si": 16, "O_O_bonds": 0}, "structure_from_the_learned_potentials": {"cell_angstrom": [10.5, 10.5, 29.0], "elements": "Si O Si Si Si O O O O Si O O Si O O O O O Si O O Si O O Si Si O Si O Si O O O O Si O O Si O Si O O O Si Si O Si Si Si O Si O O O Si O O O O O O O O Si O O O O O Si O O O Hf Hf Hf Hf Hf Hf O Hf O Hf O O O O O Hf Hf O O O O Hf O O O Hf O O O O O Hf O O O O Hf Hf Hf Hf O O O O O O O O Hf O Hf O O O Hf O O O O Hf O O O O Hf O Hf O O Hf O O Lu O Lu O O O O O Lu Zr O Lu O Zr O Lu O O O Lu", "tags": "111101100011101111100011001001100010010001111001001111000110010000110111121221211111212122211222211112121211212212112211112112211122112222221222111111111111111111111", "positions_angstrom": [[8.869, 8.352, 11.454], [9.373, 9.833, 11.774], [0.168, 1.44, 15.753], [2.645, 7.885, 9.297], [8.864, 7.868, 6.344], [10.399, 1.759, 11.501], [3.262, 9.38, 9.212], [5.533, 2.681, 6.682], [7.373, 4.471, 6.042], [2.384, 2.802, 8.897], [3.39, 6.135, 12.295], [9.238, 3.859, 10.289], [8.765, 6.836, 14.355], [10.433, 10.126, 8.573], [4.943, 0.121, 10.671], [8.649, 1.04, 9.805], [9.673, 7.536, 10.267], [3.144, 1.582, 9.636], [8.251, 7.388, 9.399], [9.747, 3.645, 5.393], [7.304, 3.575, 8.486], [9.928, 2.061, 5.773], [8.655, 7.533, 12.872], [2.021, 7.675, 10.757], [4.35, 5.27, 8.802], [6.373, 3.944, 7.192], [3.85, 8.714, 12.295], [0.784, 9.171, 7.56], [3.167, 4.187, 8.682], [5.094, 3.961, 14.339], [0.421, 4.164, 12.29], [6.188, 0.344, 5.663], [8.029, 0.079, 7.508], [1.421, 7.861, 8.246], [0.085, 3.281, 10.988], [2.064, 2.247, 7.434], [4.922, 0.519, 8.016], [4.895, 5.625, 11.892], [10.311, 8.581, 6.424], [8.949, 4.845, 6.174], [3.718, 6.763, 8.881], [9.703, 7.67, 15.347], [1.576, 7.865, 13.388], [8.504, 4.505, 9.035], [4.055, 0.273, 9.342], [1.906, 10.106, 6.877], [2.13, 1.106, 6.301], [9.024, 0.902, 11.405], [5.07, 1.144, 6.516], [5.334, 5.141, 7.533], [4.45, 10.211, 12.144], [0.763, 1.838, 14.245], [5.89, 6.751, 12.502], [7.77, 5.863, 9.507], [7.746, 10.481, 5.903], [3.649, 1.097, 5.717], [9.071, 6.394, 5.669], [5.026, 5.173, 10.316], [1.621, 1.862, 16.462], [9.815, 1.931, 7.402], [0.899, 1.515, 5.302], [3.484, 0.811, 12.825], [9.45, 4.824, 7.732], [9.256, 0.728, 8.341], [8.181, 7.773, 7.829], [7.981, 8.925, 5.463], [2.185, 7.152, 16.343], [7.988, 1.455, 12.483], [8.751, 1.072, 5.186], [2.637, 7.585, 12.25], [7.482, 8.343, 10.512], [1.155, 3.258, 9.8], [8.666, 9.21, 18.901], [7.096, 9.074, 23.385], [6.097, 8.212, 13.88], [8.846, 6.49, 22.286], [5.343, 1.239, 22.284], [3.538, 4.812, 19.694], [5.344, 6.488, 22.288], [6.838, 6.192, 17.965], [7.163, 4.977, 19.605], [5.364, 3.739, 19.885], [5.359, 2.312, 18.486], [9.527, 2.599, 16.032], [1.842, 10.369, 23.755], [1.662, 3.744, 19.502], [0.099, 5.082, 21.807], [3.698, 6.107, 18.164], [0.095, 9.077, 23.386], [1.844, 6.489, 22.291], [0.091, 10.331, 21.802], [2.065, 0.997, 20.128], [3.646, 3.449, 17.937], [3.592, 10.326, 21.8], [0.095, 3.825, 23.388], [7.095, 2.352, 21.996], [1.842, 2.675, 23.812], [5.372, 6.225, 20.169], [10.485, 10.039, 19.49], [0.348, 6.044, 18.066], [10.054, 10.462, 15.811], [8.846, 7.926, 23.813], [6.93, 1.002, 18.081], [5.344, 10.367, 23.757], [7.046, 10.174, 19.636], [0.095, 7.607, 21.996], [5.326, 1.033, 20.134], [6.912, 3.59, 17.816], [8.842, 10.368, 23.761], [5.313, 7.472, 18.543], [8.846, 1.239, 22.286], [3.595, 9.075, 23.384], [1.745, 7.48, 18.305], [1.844, 7.929, 23.814], [3.651, 8.697, 18.066], [8.952, 3.827, 19.412], [7.096, 10.325, 21.8], [3.594, 7.601, 21.999], [5.386, 8.92, 19.995], [0.422, 8.895, 17.749], [5.087, 5.269, 15.36], [3.57, 10.009, 19.754], [0.094, 2.359, 21.993], [2.047, 2.074, 18.426], [8.782, 6.211, 20.194], [7.095, 7.602, 21.997], [8.841, 5.117, 23.758], [4.531, 9.771, 16.426], [8.736, 0.917, 20.143], [1.788, 8.981, 19.86], [5.344, 2.675, 23.81], [3.59, 5.074, 21.804], [0.004, 5.109, 19.706], [3.786, 0.82, 18.099], [7.092, 5.076, 21.802], [3.593, 2.352, 21.997], [5.342, 5.116, 23.76], [3.593, 3.824, 23.388], [8.846, 2.676, 23.814], [1.842, 1.241, 22.282], [4.702, 8.258, 15.186], [5.345, 7.926, 23.811], [7.094, 3.823, 23.386], [1.844, 5.118, 23.767], [1.279, 4.703, 15.17], [7.089, 4.976, 16.097], [7.299, 7.002, 15.086], [6.851, 1.052, 14.176], [0.144, 1.208, 18.381], [1.918, 6.236, 20.152], [5.138, 4.256, 12.76], [2.678, 10.108, 15.548], [6.46, 3.206, 14.803], [8.72, 2.186, 18.182], [2.949, 1.396, 14.637], [4.901, 0.95, 15.407], [8.522, 8.989, 16.636], [3.662, 3.314, 14.757], [10.478, 3.854, 14.199], [6.269, 8.989, 17.528], [3.042, 5.211, 16.177], [8.906, 5.218, 14.491], [7.315, 9.661, 14.994], [5.833, 10.065, 12.98], [1.145, 8.605, 15.286]]}, "structure_after_r2SCAN": {"cell_angstrom": [10.5, 10.5, 29.0], "elements": "Si O Si Si Si O O O O Si O O Si O O O O O Si O O Si O O Si Si O Si O Si O O O O Si O O Si O Si O O O Si Si O Si Si Si O Si O O O Si O O O O O O O O Si O O O O O Si O O O Hf Hf Hf Hf Hf Hf O Hf O Hf O O O O O Hf Hf O O O O Hf O O O Hf O O O O O Hf O O O O Hf Hf Hf Hf O O O O O O O O Hf O Hf O O O Hf O O O O Hf O O O O Hf O Hf O O Hf O O Lu O Lu O O O O O Lu Zr O Lu O Zr O Lu O O O Lu", "tags": "111101100011101111100011001001100010010001111001001111000110010000110111121221211111212122211222211112121211212212112211112112211122112222221222111111111111111111111", "positions_angstrom": [[9.06, 8.306, 11.4], [9.576, 9.787, 11.71], [0.424, 1.209, 15.597], [2.65, 7.888, 9.29], [8.864, 7.868, 6.344], [10.49, 1.774, 11.474], [3.239, 9.398, 9.244], [5.533, 2.681, 6.682], [7.373, 4.471, 6.042], [2.384, 2.802, 8.897], [3.571, 6.049, 12.268], [9.224, 3.863, 10.304], [9.043, 6.654, 14.249], [10.433, 10.126, 8.573], [5.059, 0.087, 10.602], [8.692, 1.036, 9.817], [9.773, 7.475, 10.175], [3.158, 1.592, 9.658], [8.301, 7.37, 9.387], [9.747, 3.645, 5.393], [7.304, 3.575, 8.486], [9.928, 2.061, 5.773], [8.883, 7.44, 12.805], [2.08, 7.596, 10.759], [4.35, 5.27, 8.802], [6.373, 3.944, 7.192], [4.037, 8.603, 12.16], [0.784, 9.171, 7.56], [3.167, 4.187, 8.682], [5.352, 3.813, 14.207], [0.551, 4.169, 12.204], [6.188, 0.344, 5.663], [8.029, 0.079, 7.508], [1.421, 7.861, 8.246], [0.105, 3.296, 10.929], [2.064, 2.247, 7.434], [4.922, 0.519, 8.016], [5.059, 5.533, 11.826], [10.311, 8.581, 6.424], [8.949, 4.845, 6.174], [3.718, 6.763, 8.881], [9.996, 7.44, 15.258], [1.783, 7.769, 13.353], [8.501, 4.505, 9.034], [4.067, 0.278, 9.348], [1.906, 10.106, 6.877], [2.13, 1.106, 6.301], [9.161, 0.85, 11.376], [5.07, 1.144, 6.516], [5.334, 5.141, 7.533], [4.667, 10.085, 12.073], [1.033, 1.615, 14.109], [6.112, 6.62, 12.393], [7.777, 5.866, 9.516], [7.746, 10.481, 5.903], [3.649, 1.097, 5.717], [9.071, 6.394, 5.669], [5.107, 5.129, 10.251], [1.856, 1.667, 16.338], [9.815, 1.931, 7.402], [0.899, 1.515, 5.302], [3.728, 0.672, 12.806], [9.45, 4.824, 7.732], [9.256, 0.728, 8.341], [8.181, 7.773, 7.829], [7.981, 8.925, 5.463], [2.5, 6.928, 16.222], [8.152, 1.374, 12.483], [8.751, 1.072, 5.186], [2.814, 7.495, 12.194], [7.622, 8.347, 10.542], [1.101, 3.26, 9.696], [8.978, 8.907, 18.789], [7.414, 8.756, 23.23], [6.413, 8.057, 13.757], [9.164, 6.172, 22.131], [5.662, 0.92, 22.128], [3.857, 4.516, 19.541], [5.662, 6.17, 22.132], [7.17, 5.932, 17.833], [7.488, 4.685, 19.446], [5.684, 3.438, 19.724], [5.668, 2.03, 18.316], [9.755, 2.334, 15.883], [2.161, 10.051, 23.599], [1.971, 3.446, 19.372], [0.417, 4.764, 21.652], [4.01, 5.827, 18.027], [0.413, 8.759, 23.23], [2.162, 6.17, 22.135], [0.409, 10.013, 21.646], [2.357, 0.692, 19.986], [3.944, 3.162, 17.804], [3.911, 10.008, 21.644], [0.413, 3.507, 23.232], [7.414, 2.033, 21.84], [2.16, 2.357, 23.656], [5.688, 5.919, 20.016], [10.798, 9.754, 19.358], [0.7, 5.738, 17.913], [10.351, 10.22, 15.695], [9.164, 7.608, 23.658], [7.241, 0.713, 17.905], [5.662, 10.049, 23.601], [7.342, 9.878, 19.479], [0.414, 7.289, 21.84], [5.647, 0.736, 19.966], [7.223, 3.321, 17.654], [9.161, 10.05, 23.605], [5.624, 7.183, 18.414], [9.164, 0.921, 22.13], [3.913, 8.756, 23.229], [2.063, 7.199, 18.184], [2.162, 7.61, 23.659], [3.974, 8.419, 17.935], [9.278, 3.541, 19.237], [7.415, 10.006, 21.645], [3.912, 7.283, 21.843], [5.693, 8.614, 19.875], [0.735, 8.616, 17.628], [5.368, 5.104, 15.242], [3.876, 9.714, 19.615], [0.412, 2.041, 21.838], [2.343, 1.787, 18.3], [9.103, 5.909, 20.037], [7.414, 7.283, 21.841], [9.16, 4.799, 23.602], [4.84, 9.54, 16.33], [9.037, 0.623, 19.985], [2.107, 8.681, 19.738], [5.663, 2.357, 23.655], [3.909, 4.756, 21.649], [0.328, 4.81, 19.555], [4.07, 0.541, 17.972], [7.41, 4.757, 21.647], [3.912, 2.034, 21.841], [5.661, 4.798, 23.604], [3.911, 3.505, 23.232], [9.164, 2.358, 23.658], [2.16, 0.922, 22.127], [5.013, 8.081, 15.042], [5.663, 7.608, 23.655], [7.413, 3.505, 23.23], [2.162, 4.8, 23.611], [1.531, 4.44, 15.065], [7.391, 4.758, 15.955], [7.586, 6.832, 14.998], [7.074, 0.886, 14.164], [0.452, 0.916, 18.246], [2.24, 5.939, 20.007], [5.335, 4.141, 12.64], [2.999, 9.907, 15.49], [6.715, 3.052, 14.65], [9.022, 1.888, 18.03], [3.225, 1.223, 14.612], [5.181, 0.798, 15.413], [8.773, 8.728, 16.533], [3.942, 3.141, 14.647], [10.718, 3.633, 14.076], [6.588, 8.723, 17.438], [3.31, 4.982, 16.049], [9.161, 5.03, 14.378], [7.581, 9.489, 14.923], [6.062, 9.921, 12.896], [1.419, 8.441, 15.269]]}, "run_times": ["melt and quench of 2 cells with the learned potential PET-MAD, 64 runs (165 atoms): 2,137 to 4,841 s each on 4 vCPUs (AMD EPYC, Intel Xeon).", "r²SCAN relaxation, 127 runs (165 atoms): 140 to 736 s each on 16 vCPUs (AMD EPYC, Intel Xeon).", "HSE06 single point, 4 runs (165 atoms): 404 to 910 s each on 16 vCPUs (AMD EPYC, Intel Xeon)."]}